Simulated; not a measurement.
{"material": "amorphous SiO₂/largely crystalline HfO₂ with an oxide layer of 50% Ba and 50% Sc", "family": "dipole layers between amorphous silica and largely crystalline hafnia", "design": {"dopant": "Sc", "codopant": "Ba", "share": 50}, "added_cations_1e14_per_cm2": {"Ba": 3.63, "Sc": 3.63}, "method": "Learned potentials made this structure. NEP89 quenched the two films, and PET-MAD relaxed them, and then, with every mass set to 25 u, melted the middle of the stack at 5000 K, held it at 3200 K for 4.5 ps, cooled it to 1400 K in 9 ps and then to 100 K, and relaxed it. r²SCAN at 500 eV (PAW, Γ point, dipole correction) then relaxed it for up to 12 steps, towards 0.12 eV/Å. Atoms tagged 0 stayed where the potentials put them, and those tagged 2 moved as one body. The undoped stacks' and crystalline oxides' values were calculated beforehand in the DFT code, with the same PAW files. A threshold shift is the vacuum step of a blank, which is the same stack with a layer of HfO₂, less this stack's.", "check_against_measurements": "This method missed its check: for six elements, differences between mean shifts were 0.32 V off, where 0.25 was allowed and predicting no change gives 0.44. That supports a large change's direction, and not its size. The other quantities are unchecked. No measured shift was compared for Ba. Measured with Sc alone, in other stacks: −0.05 V for a whole film of its oxide, with fixed charge taken out (Adachi et al., ECS Transactions 11(4), 157, 2007).", "limits": "There is no silicon channel, gate metal or fixed charge, and the layer was put at the interface by hand. The potentials have no explicit long-range electrostatics. PET-MAD's energies favour large dipoles more than r²SCAN's do, so it probably exaggerates differences between layers. The slab's free faces can set its gap. The melt's height is fixed by an assumed volume for each oxide, which the added thickness mostly repeats.", "note": "This is one small glass. Its step scatters from glass to glass by 0.6 to 1.2 V, depending on the layer, so only the mean of many is a prediction. A state's shares are as the DFT code divides it among the atoms, and another division would give other shares.", "zero_of_the_shifts": "The blank only adds HfO₂ to HfO₂, which should shift nothing, yet its vacuum step lies 0.26 ± 0.05 V from that of the stack with no layer, for an unknown cause. So the zero of these shifts is unsure by about that much, and those from the blank were mostly more negative than the measured ones.", "threshold_shift_of_all_cells_V": {"mean": -0.88, "standard_error": 0.081, "cells": 128, "mean_from_the_stack_with_no_layer": -0.615}, "r2SCAN": {"vacuum_step_hafnia_less_silica_eV": 0.335, "slab_gap_eV": 3.83, "highest_filled_state_shares": {"Si": 0.0, "O": 0.96, "Hf": 0.04, "Ba": 0.0, "Sc": 0.0}, "lowest_empty_state_shares": {"Si": 0.11, "O": 0.6, "Hf": 0.07, "Ba": 0.07, "Sc": 0.14}, "threshold_shift_V": -2.417, "largest_force_left_eV_per_angstrom": 0.078, "dopants": {"Ba": {"effective_coordination_number": 5.74, "oxygen_bond_angstrom": 2.723, "share_of_its_oxygens_on_Si": 0.57, "share_of_its_oxygens_on_Hf": 0.48}, "Sc": {"effective_coordination_number": 4.67, "oxygen_bond_angstrom": 2.066, "share_of_its_oxygens_on_Si": 0.67, "share_of_its_oxygens_on_Hf": 0.56}}, "Si_O_Si_bridges": 39, "oxygens_on_one_Si": 18, "O_O_bonds": 0}, "structure_from_the_learned_potentials": {"cell_angstrom": [10.5, 10.5, 29.0], "elements": "Si Si Si O O Si O Si O O O O O Si O Si O Si O O O Si O O Si O O O O O Si Si Si O Si Si O Si O O O O Si O Si O O O O O Si Si O O O Si Si O O O Si O O Si O O O O O O O O Hf O O O Hf O O O O O O O O O O O Hf Hf O O O O Hf O Hf Hf Hf Hf Hf O O O O Hf O Hf O Hf Hf O O O O Hf O O Hf O Hf Hf Hf O O Hf Hf O Hf Hf O O O O Hf O O O O O O O O O Ba O O O O O O O O O O Sc Sc Sc Ba Ba Sc Ba", "tags": "100000100111101010100010000011111100110000011010001111111110111101101000122212212212222111111221112121211212122211211122211221112212212111221221111111111111111111", "positions_angstrom": [[4.224, 6.162, 11.931], [4.351, 6.326, 8.709], [2.448, 8.462, 7.86], [2.838, 4.144, 6.02], [7.627, 9.33, 5.162], [5.653, 1.527, 7.61], [5.042, 0.956, 8.961], [7.677, 0.293, 5.857], [6.146, 0.677, 6.29], [7.185, 9.973, 14.119], [8.372, 7.775, 12.35], [4.053, 6.301, 10.298], [3.761, 4.604, 12.281], [7.079, 5.138, 5.963], [7.159, 9.28, 10.597], [1.261, 4.443, 6.27], [2.042, 4.019, 10.408], [0.442, 7.311, 6.211], [4.49, 9.606, 10.508], [1.574, 8.473, 6.477], [0.241, 3.421, 5.469], [9.214, 2.897, 5.785], [5.425, 6.166, 18.156], [8.537, 1.519, 5.126], [8.112, 7.9, 5.793], [5.745, 7.101, 8.551], [7.882, 7.853, 7.414], [10.353, 6.924, 7.662], [10.071, 3.49, 10.06], [6.083, 2.074, 14.446], [0.162, 7.395, 9.194], [8.217, 8.037, 10.778], [2.461, 5.196, 16.404], [0.391, 5.985, 9.988], [7.291, 6.694, 8.403], [4.309, 4.074, 6.699], [5.378, 8.782, 12.54], [8.134, 5.258, 15.299], [3.362, 9.729, 8.208], [4.557, 2.524, 7.011], [8.149, 4.062, 5.401], [8.451, 0.153, 7.275], [8.473, 1.536, 8.143], [9.68, 8.331, 10.11], [3.809, 0.083, 9.453], [7.405, 5.312, 7.554], [1.471, 8.332, 9.152], [3.285, 7.091, 7.775], [7.002, 2.208, 8.213], [9.685, 7.836, 5.358], [5.824, 9.793, 11.382], [5.987, 0.548, 13.895], [7.849, 6.676, 9.915], [5.74, 6.226, 12.493], [8.701, 2.258, 12.046], [9.667, 2.087, 10.812], [2.016, 0.952, 11.616], [9.048, 1.188, 9.602], [0.431, 1.229, 11.43], [4.376, 4.826, 8.133], [2.361, 3.813, 12.012], [3.079, 7.156, 12.564], [2.707, 2.248, 12.309], [0.757, 4.44, 9.509], [0.984, 4.418, 7.89], [2.596, 0.882, 10.102], [2.228, 10.133, 12.507], [9.368, 2.627, 7.383], [10.335, 8.412, 14.99], [7.318, 6.586, 5.228], [1.026, 5.926, 5.632], [5.529, 4.662, 5.773], [6.128, 9.565, 19.613], [3.818, 6.328, 22.051], [6.305, 1.082, 23.81], [3.818, 9.828, 22.053], [6.557, 6.063, 19.797], [6.347, 6.329, 21.854], [1.1, 6.324, 21.875], [4.814, 7.725, 14.749], [6.304, 4.58, 23.808], [3.505, 1.074, 23.871], [1.567, 6.247, 15.517], [8.744, 8.076, 23.874], [1.059, 4.575, 23.831], [6.305, 8.085, 23.804], [9.074, 2.821, 22.059], [0.133, 1.947, 15.186], [9.126, 8.681, 18.639], [3.559, 6.648, 19.117], [7.522, 7.817, 19.466], [4.56, 9.985, 18.41], [2.482, 9.029, 15.268], [6.346, 9.835, 21.85], [2.356, 6.325, 23.454], [10.349, 1.084, 20.208], [1.349, 9.705, 19.814], [4.025, 1.47, 18.65], [10.192, 1.073, 22.354], [4.22, 9.416, 16.507], [7.597, 9.826, 23.438], [5.073, 7.848, 20.179], [1.101, 9.826, 21.873], [0.064, 4.44, 20.163], [4.613, 10.42, 14.534], [2.356, 2.824, 23.454], [10.178, 8.476, 20.223], [10.189, 4.573, 22.356], [7.829, 10.265, 18.782], [7.597, 6.326, 23.441], [2.356, 9.826, 23.455], [9.074, 9.824, 22.057], [1.816, 3.776, 15.883], [5.39, 0.989, 20.181], [6.349, 2.824, 21.851], [1.075, 2.632, 19.786], [4.058, 5.044, 16.039], [2.421, 8.092, 19.754], [7.597, 2.822, 23.44], [3.504, 8.075, 23.87], [4.936, 4.578, 22.335], [3.501, 8.882, 13.553], [5.588, 6.662, 16.265], [1.102, 2.82, 21.872], [3.82, 2.827, 22.055], [1.023, 8.033, 16.407], [9.939, 5.03, 18.323], [4.858, 4.979, 20.217], [4.935, 8.079, 22.332], [4.937, 1.078, 22.334], [8.08, 4.965, 19.008], [1.06, 8.077, 23.831], [8.743, 4.572, 23.872], [7.54, 6.806, 15.271], [10.19, 8.076, 22.356], [10.474, 2.982, 18.046], [2.553, 2.864, 18.408], [6.008, 8.54, 16.867], [1.061, 1.077, 23.831], [8.747, 1.072, 23.873], [10.036, 7.032, 17.717], [9.074, 6.325, 22.062], [3.503, 4.577, 23.869], [5.518, 2.471, 17.67], [0.317, 6.787, 12.982], [8.784, 4.806, 13.88], [6.678, 4.627, 15.738], [3.458, 7.664, 17.267], [9.347, 4.774, 16.281], [5.908, 0.725, 12.185], [2.438, 0.888, 19.896], [2.132, 5.514, 17.99], [1.132, 4.278, 12.951], [3.148, 0.833, 16.834], [0.502, 9.546, 17.877], [0.092, 3.793, 14.695], [5.279, 3.238, 15.971], [6.755, 7.864, 13.664], [6.71, 3.692, 12.342], [9.682, 0.108, 13.762], [1.447, 2.025, 16.77], [7.716, 2.292, 19.519]]}, "structure_after_r2SCAN": {"cell_angstrom": [10.5, 10.5, 29.0], "elements": "Si Si Si O O Si O Si O O O O O Si O Si O Si O O O Si O O Si O O O O O Si Si Si O Si Si O Si O O O O Si O Si O O O O O Si Si O O O Si Si O O O Si O O Si O O O O O O O O Hf O O O Hf O O O O O O O O O O O Hf Hf O O O O Hf O Hf Hf Hf Hf Hf O O O O Hf O Hf O Hf Hf O O O O Hf O O Hf O Hf Hf Hf O O Hf Hf O Hf Hf O O O O Hf O O O O O O O O O Ba O O O O O O O O O O Sc Sc Sc Ba Ba Sc Ba", "tags": "100000100111101010100010000011111100110000011010001111111110111101101000122212212212222111111221112121211212122211211122211221112212212111221221111111111111111111", "positions_angstrom": [[4.26, 6.03, 11.91], [4.351, 6.326, 8.709], [2.448, 8.462, 7.86], [2.838, 4.144, 6.02], [7.627, 9.33, 5.162], [5.653, 1.527, 7.61], [5.046, 0.955, 8.958], [7.677, 0.293, 5.857], [6.146, 0.677, 6.29], [7.238, 9.776, 14.088], [8.412, 7.621, 12.354], [4.057, 6.252, 10.289], [3.815, 4.461, 12.227], [7.079, 5.138, 5.963], [7.228, 9.193, 10.621], [1.261, 4.443, 6.27], [2.086, 3.911, 10.378], [0.442, 7.311, 6.211], [4.584, 9.512, 10.443], [1.574, 8.473, 6.477], [0.241, 3.421, 5.469], [9.214, 2.897, 5.785], [5.586, 5.926, 18.124], [8.537, 1.519, 5.126], [8.112, 7.9, 5.793], [5.745, 7.101, 8.551], [7.882, 7.853, 7.414], [10.353, 6.924, 7.662], [10.112, 3.415, 10.087], [6.156, 1.854, 14.505], [0.198, 7.339, 9.206], [8.264, 7.94, 10.8], [2.56, 4.948, 16.383], [0.44, 5.923, 9.982], [7.291, 6.694, 8.403], [4.309, 4.074, 6.699], [5.403, 8.61, 12.498], [8.228, 5.032, 15.296], [3.362, 9.729, 8.208], [4.557, 2.524, 7.011], [8.149, 4.062, 5.401], [8.451, 0.153, 7.275], [8.473, 1.536, 8.143], [9.717, 8.255, 10.128], [3.861, 0.029, 9.468], [7.405, 5.312, 7.554], [1.489, 8.298, 9.154], [3.285, 7.091, 7.775], [7.002, 2.208, 8.213], [9.685, 7.836, 5.358], [5.868, 9.659, 11.392], [6.041, 0.355, 13.908], [7.875, 6.618, 9.893], [5.783, 6.075, 12.446], [8.714, 2.125, 12.049], [9.698, 1.998, 10.829], [2.039, 0.819, 11.642], [9.064, 1.155, 9.581], [0.457, 1.114, 11.424], [4.376, 4.826, 8.133], [2.408, 3.68, 11.986], [3.108, 6.992, 12.569], [2.739, 2.119, 12.315], [0.788, 4.37, 9.52], [0.984, 4.418, 7.89], [2.639, 0.78, 10.137], [2.266, 9.991, 12.514], [9.368, 2.627, 7.383], [10.43, 8.196, 15.007], [7.318, 6.586, 5.228], [1.026, 5.926, 5.632], [5.529, 4.662, 5.773], [6.275, 9.272, 19.612], [3.986, 6.005, 22.038], [6.473, 0.759, 23.797], [3.986, 9.505, 22.04], [6.702, 5.778, 19.778], [6.516, 6.006, 21.84], [1.268, 6.001, 21.861], [4.881, 7.504, 14.706], [6.472, 4.257, 23.794], [3.674, 0.751, 23.858], [1.657, 5.991, 15.497], [8.913, 7.753, 23.86], [1.228, 4.252, 23.817], [6.473, 7.762, 23.79], [9.242, 2.498, 22.046], [0.251, 1.727, 15.162], [9.267, 8.406, 18.649], [3.715, 6.353, 19.108], [7.673, 7.536, 19.465], [4.702, 9.714, 18.407], [2.565, 8.808, 15.284], [6.515, 9.512, 21.836], [2.525, 6.002, 23.441], [10.505, 0.766, 20.176], [1.511, 9.412, 19.814], [4.175, 1.195, 18.666], [10.36, 0.75, 22.341], [4.33, 9.171, 16.517], [7.766, 9.503, 23.425], [5.226, 7.541, 20.157], [1.27, 9.503, 21.86], [0.207, 4.133, 20.15], [4.682, 10.202, 14.532], [2.524, 2.501, 23.44], [10.336, 8.179, 20.21], [10.357, 4.25, 22.343], [7.956, 9.978, 18.761], [7.766, 6.003, 23.428], [2.525, 9.502, 23.441], [9.242, 9.501, 22.044], [1.941, 3.525, 15.85], [5.549, 0.687, 20.173], [6.517, 2.501, 21.838], [1.207, 2.328, 19.776], [4.157, 4.803, 16.028], [2.582, 7.799, 19.737], [7.765, 2.5, 23.427], [3.673, 7.752, 23.857], [5.104, 4.255, 22.321], [3.54, 8.705, 13.566], [5.663, 6.425, 16.237], [1.27, 2.497, 21.858], [3.988, 2.504, 22.042], [1.124, 7.772, 16.415], [10.089, 4.749, 18.324], [5.004, 4.688, 20.177], [5.103, 7.756, 22.319], [5.105, 0.755, 22.321], [8.233, 4.68, 19.004], [1.229, 7.754, 23.818], [8.912, 4.25, 23.858], [7.618, 6.57, 15.231], [10.358, 7.753, 22.343], [10.623, 2.715, 18.016], [2.696, 2.592, 18.403], [6.121, 8.302, 16.797], [1.229, 0.754, 23.818], [8.915, 0.749, 23.859], [10.156, 6.756, 17.706], [9.243, 6.002, 22.048], [3.672, 4.254, 23.856], [5.675, 2.225, 17.709], [0.34, 6.597, 13.012], [8.889, 4.598, 13.878], [6.776, 4.376, 15.702], [3.592, 7.391, 17.238], [9.437, 4.537, 16.277], [5.93, 0.576, 12.215], [2.594, 0.601, 19.886], [2.237, 5.254, 17.967], [1.185, 4.131, 12.927], [3.326, 0.618, 16.82], [0.661, 9.262, 17.875], [0.198, 3.58, 14.698], [5.366, 3.003, 16.039], [6.776, 7.691, 13.668], [6.734, 3.551, 12.489], [9.737, -0.097, 13.797], [1.595, 1.78, 16.752], [7.881, 1.997, 19.518]]}, "run_times": ["melt and quench of 2 cells with the learned potential PET-MAD, 64 runs (162 atoms): 1,989 to 7,762 s each on 4 vCPUs (AMD EPYC, Intel Xeon).", "r²SCAN relaxation, 128 runs (162 atoms): 109 to 644 s each on 16 vCPUs (AMD EPYC, Intel Xeon).", "HSE06 single point, 4 runs (162 atoms): 524 to 730 s each on 16 vCPUs (AMD EPYC)."]}